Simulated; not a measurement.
{"formula": "Pu2TeF4", "space_group": "R-3m", "property": "relaxed structure and formation energy", "method": {"name": "r²SCAN+U (U = 1 eV on Pu)", "program": "dft", "known_error": "On 18 oxides and halides of Np and Pu in our tests, each left out of the fit of its elements' energies, it missed measured formation enthalpies by 0.04 eV per atom on average, but, partly against estimated enthalpies, it put some halides 0.05 to 0.27 too low."}, "notes": ["A learned potential took the relaxation's first steps, and DFT finished it. No distortion of lower symmetry was looked for, except any that an order of spins or orbitals brings, so the crystal may be unstable against one.", "The values with spin–orbit coupling rest on a further run, with no atom moved and the spins started along c. All the others leave it out.", "The hull is built from a list of measured and predicted phases of these elements, in the same method. Most of those were relaxed by a learned potential and then loosely by DFT, which in a few left the potential's cell as it was.", "The energies of the metals with a U, and of O₂, F₂ and Cl₂, each have a shift that is fitted to measured formation enthalpies.", "The density takes Pu's mass number as 244.", "A label such as F1 counts that element's sites, in the structure's order.", "The formation energy is relative to Pu's fitted energy, trigonal Te and F₂'s fitted energy.", "Our list of phases has no other structure of this formula, so none was compared.", "The moments on plutonium are the spins alone, without the orbital moment, which opposes the spin and is usually as large or larger. The real moments on plutonium, and their order, may be quite different, or they may vanish. With five 5f electrons plutonium's real moment is about 1 μB at most, and with six it is zero, so a larger spin here doesn't mean a larger real moment.", "Plutonium has no stable isotope, so this crystal is radioactive.", "Its gap is called direct or indirect in the zone of the magnetic cell, which is twice as large as the crystal's primitive cell and folds its bands.", "The formation energy isn't corrected for spin–orbit coupling.", "In our tests on NpO₂ and PuO₂, the gap in r²SCAN+U was 0.9 to 1.4 eV too narrow (against the measured gaps in McCleskey et al., J. Appl. Phys. 113, 013515, 2013).", "r²SCAN+U can choose the wrong magnetic order, or give one to a crystal that really has none."], "caution": "Some of these results are doubtful; see the notes after them.", "structure": {"cell": {"a": 4.168, "c": 24.002}, "sites": [["Pu", "6c", 0, 0, 0.2386], ["Te", "3a", 0, 0, 0], ["F", "6c", 0, 0, 0.1398], ["F", "6c", 0, 0, 0.4364]], "relaxed_in": "r²SCAN+U (U = 1 eV on Pu)", "before_relaxation": {"source": "a calculated one from the Alexandria database", "space_group": "R-3m", "cell": {"a": 4.167, "c": 24.215}, "sites": [["Pu", "6c", 0, 0, 0.2394], ["Te", "3a", 0, 0, 0], ["F", "6c", 0, 0, 0.1401], ["F", "6c", 0, 0, 0.4332]]}}, "values": {"formation_energy_eV_per_atom": -3.563, "energy_above_hull_meV_per_atom": 8, "band_gap_eV": 0.75, "gap_is_direct": true, "least_direct_gap_eV": 0.75, "density_g_per_cm3": 9.54, "volume_Å3_per_atom": 17.19, "magnetic_order": "antiferromagnetic", "kind_of_order_is_decided_in_this_method": false, "net_moment_μB_per_formula_unit": 0.0, "band_gap_with_spin_orbit_eV": 0.75, "dimensions_of_bonding": 3, "is_polar": false, "nearest_neighbours_Å": {"Pu–F": 2.37, "Pu–Te": 3.31}, "neighbours": {"Pu": "7 F (1 at 2.37, 3 at 2.41 and 3 at 2.64 Å) and 3 Te at 3.31 Å", "Te": "6 Pu at 3.31 Å", "F1": "4 Pu (1 at 2.37 and 3 at 2.64 Å)", "F2": "3 Pu at 2.41 Å"}, "lowest_mixture_of_other_formulas": [{"formula": "PuF3", "space_group": "P6_3cm", "share_of_atoms": 0.762, "formation_energy_eV_per_atom": -4.229, "structure_is_by_analogy": true}, {"formula": "Pu2Te3", "space_group": "Pnma", "share_of_atoms": 0.238, "formation_energy_eV_per_atom": -1.465, "structure_is_by_analogy": true}], "energy_above_that_mixture_meV_per_atom": 8}, "notes_on_the_results": {"notes": ["Through its 3 Te and 7 F, Pu shares faces with 6 Pu, edges with 6 Pu, and corners with 3 Pu.", "The magnetic order is undecided, since the lowest states are too close to rank with confidence.", "The gap depends on the order: in r²SCAN+U and on the same k-points, another state, with a net moment of 10.0 μB per formula unit, has a gap that is 0.38 eV narrower.", "Occupations of the f shells' natural orbitals, out of 1 for each spin, with U = 1 eV on Pu: Pu, majority 0.99 × 5, 0.05, 0.04 and minority 0.03, 0.02 × 3, 0.01 × 3. These 5f orbitals are found without spin–orbit coupling, which would mix them, so the real states are combinations of them.", "The electrons with a U may settle in several states, and this is the lowest that a search found in this cell.", "Spin–orbit coupling changes the gap by at most a third, and on average narrows the direct gaps by under a third of the least one, so the bands are taken not to be inverted by it."]}, "run_times": {"relaxation_and_ground_state": ["The learned potential PET-OMat, first guess at the structure, which DFT may not use (7 atoms): 11 s on 4 vCPUs (AMD EPYC).", "r²SCAN+U single point, 12 runs (spin-polarised): from 17 s (14 atoms, 25 k-points, light settings) to 7.9 min (7 atoms, 100 k-points) on 4 vCPUs (Intel Xeon), summing to 20 min.", "r²SCAN+U single point, 5 runs (14 atoms, spin-polarised): from 19 s to 31 s (both of those: 100 k-points, light settings) on 16 vCPUs (Intel Xeon), summing to 2.2 min.", "r²SCAN+U search for the lowest filling of the orbitals, 2 runs (spin-polarised, light settings): 11 s (14 atoms, 16 k-points) and 2.5 min (7 atoms, 25 k-points) on 4 vCPUs (Intel Xeon).", "r²SCAN+U relaxation (7 atoms, 196 k-points, spin-polarised, 7 steps): 2.2 min on 4 vCPUs (Intel Xeon).", "r²SCAN+U single point with band energies, 2 runs (14 atoms, 196 k-points, spin-polarised): 16 s (bands at 13 k-points) and 39 s (bands at 88 k-points) on 16 vCPUs (Intel Xeon).", "r²SCAN+U single point with band energies (14 atoms, 64 k-points, bands at 8 k-points, spin-polarised): 41 s on 4 vCPUs (Intel Xeon).", "r²SCAN+U+SOC single point with band energies, 2 runs (14 atoms, 64 k-points): 1.9 min (bands at 8 k-points) and 4.4 min (with a search for the band edges over many further k-points) on 16 vCPUs (Intel Xeon).", "Together these used 4.2 vCPU-hours."]}}